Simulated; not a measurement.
{"formula": "BN", "space_group": "P6_3/mmc", "property": "point defect", "of": {"defect": "interstitial H"}, "method": {"name": "r²SCAN+rVV10 supercell at one k-point, searched from several starting structures in PBEsol, corrected for its size, and set against HSE06's band edges", "program": "VASP 6.6.1, with our DFT code for the band edges and the permittivity, and pydefect 0.10.1 for the correction", "known_error": "Hydrogen's levels were 0.07 eV from measured ones on average in eight semiconductors, though in wide gaps it came out deep where a shallow state is also seen; formation energies were 0.5 eV off for Schottky and Frenkel pairs, nearly all in halides, and a like calculation of neutral oxygen vacancies was 0.8 eV off."}, "notes": ["Charges from +1 to −1 were calculated, in a supercell of 96 atoms whose images lie 10.0 Å apart. There, at one mean-value k-point, away from Γ, VASP relaxed seven defect structures with PBEsol, and then, with r²SCAN+rVV10, the best at each charge that the defect held. A relaxation stops, often at its first step in the second functional, once it is predicted to gain under 4 meV more in the first or 8 meV in the second, and that gain is counted. One that runs out of steps may have up to 50 meV left. The size correction (after Kumagai and Oba) uses a static permittivity of 3.0 to 6.3 by axis.", "The remaining notes are on the crystal's structure and ground state.", "A crystal with this formula and space group has been made, but this one began from another, predicted structure, and needn't have the same arrangement of atoms.", "The gap in r²SCAN+rVV10 is typically 20 to 30% too narrow, by our tests."], "caution": "Some of these results are doubtful; see the notes after them.", "structure": {"cell": {"a": 2.5, "c": 6.587}, "sites": [["B", "2b", 0, 0, 0.25], ["N", "2c", "1/3", "2/3", 0.25]], "relaxed_in": "r²SCAN+rVV10", "starting_structure": "a calculated one from the Alexandria database"}, "values": {"host_band_gap_eV": 4.87, "stable_charges": [1, -1], "transition_levels": [{"charges": "+1/-1", "above_valence_band_eV": 2.81, "below_conduction_band_eV": 2.06}], "formation_energy_with_fermi_level_at_valence_band_top_eV": {"+1": -0.22, "0": 3.18, "-1": 5.4}, "formation_energy_with_fermi_level_in_mid_gap_eV": 2.22, "growth_for_these_energies": {"favours_the_defect": "most", "chemical_potentials_from_elements_at_0_K_eV": {"H": -0.71}, "in_equilibrium_with": ["H₂ gas at 1000 K and 1 bar"]}}, "ground_state": {"method": "r²SCAN+rVV10", "program": "our DFT code", "energy_above_hull_meV_per_atom": 0, "magnetic_order": "none"}, "notes_on_the_results": {"notes": ["The perfect crystal gains by a distortion that a defect or a carrier set off in another calculation, so it is probably unstable at 0 K, and these numbers are for the undistorted form.", "Aligned by the mean electrostatic potential, HSE06's valence-band top lies 0.53 eV below r²SCAN+rVV10's, and its conduction-band bottom 0.19 eV above r²SCAN+rVV10's, whose gap is 4.16 eV with the supercell's settings. Unless it is said below, a deep level stays put while those edges move, so its depth changes by that edge's shift.", "The level (+1/−1) takes more than one electron at once (negative U), and there the charge 0 lies 0.59 eV higher.", "At a charge of +1, it has 1 N at 1.06 Å. At a charge of −1, it has 2 B at 1.35 Å.", "H₂ is taken as no richer than at 1000 K and 1 bar, and all else is at 0 K. With the Fermi level less than 0.22 eV above the valence-band top its energy is below zero, so it would form until it had pushed the Fermi level back.", "Only the nearest neighbours are listed, so longer bonds may be left out. HSE06 often makes so wide a gap too narrow, by a few tenths of an eV or, in the widest, by over 2 eV, so levels may lie further from one edge or both than is given, and one just inside the true gap may be missed. The edges' error also passes into the formation energies of charged states, and of those with a shallow or localised carrier."]}, "run_times": {"this_property": ["Our DFT code, r²SCAN single point, 2 runs (4 atoms): 3 s (324 k-points) and 4 s (1,350 k-points) on 4 vCPUs (AMD EPYC).", "Our DFT code, r²SCAN single point with band energies, 4 runs (4 atoms, 324 k-points): from 3 s (bands at 15 k-points) to 5 s (bands at 158 k-points) on 4 vCPUs (AMD EPYC), summing to 15 s.", "Our DFT code, HSE06 single point with band energies (4 atoms, 192 k-points, bands at 5 k-points): 9 s on 16 vCPUs (AMD EPYC).", "Our DFT code, r²SCAN single point with band energies (4 atoms, 720 k-points, bands at 4 k-points): 4 s on 4 vCPUs (AMD EPYC).", "Our DFT code, r²SCAN DFPT Γ-point phonons, permittivity and Born charges with their ground state (4 atoms, 324 k-points, further k-points of its own for the field's response): 11 s on 4 vCPUs (AMD EPYC).", "pydefect, finite-size charge corrections, 7 runs: 3 to 4 s each on 4 vCPUs (AMD EPYC), summing to 25 s.", "Its runs, timed or not, include those on the perfect crystal, and any on an element, but not those behind its hull of competing phases."]}}